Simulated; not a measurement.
{"formula": "Ba3Bi2O", "space_group": "Pbam", "property": "relaxed structure and formation energy", "method": {"name": "r²SCAN+rVV10", "program": "dft"}, "notes": ["A learned potential took the relaxation's first steps, and DFT finished it. No distortion of lower symmetry was looked for, except any that an order of spins or orbitals brings, so the crystal may be unstable against one.", "The values with spin–orbit coupling rest on a further run, with no atom moved. All the others leave it out.", "The hull is built from a list of measured and predicted phases of these elements, in the same method. Most of those were relaxed by a learned potential and then loosely by DFT, which in a few left the potential's cell as it was.", "Without spin–orbit coupling, which lowers free atoms of Tl, Pb, Bi and Po, the cohesive energy is too high.", "A label such as Ba1 counts that element's sites, in the structure's order.", "The formation energy is relative to bcc Ba, rhombohedral Bi and O₂ molecules.", "Our list of phases has no other structure of this formula, so none was compared.", "Its band edges weren't searched for again with spin–orbit coupling, so its gap with that may be too wide. Its two gaps alone don't show whether spin–orbit coupling has inverted the bands.", "Without spin–orbit coupling, the gap in r²SCAN+rVV10 of a compound of Pb, Bi or Po can be far wider than the real one, as it is in PbTe and Bi₂Te₃.", "With spin–orbit coupling a gap in r²SCAN+rVV10 is usually too narrow, unless the bands are inverted, so it needn't be nearer the real one than the gap without."], "caution": "Some of these results are doubtful; see the notes after them.", "values": {"formation_energy_eV_per_atom": -1.685, "energy_above_hull_meV_per_atom": 28, "cohesive_energy_eV_per_atom": 4.12, "band_gap_eV": 0.39, "gap_is_direct": false, "least_direct_gap_eV": 0.48, "density_g_per_cm3": 6.69, "volume_Å3_per_atom": 35.01, "magnetic_order": "none", "formation_energy_with_spin_orbit_eV_per_atom": -1.681, "band_gap_with_spin_orbit_eV": 0.2, "least_direct_gap_with_spin_orbit_eV": 0.35, "dimensions_of_bonding": 3, "is_polar": false, "nearest_neighbours_Å": {"Ba–O": 2.5, "Bi–Bi": 3.02}, "neighbours": {"Ba1": "1 O at 2.50 Å and 6 Bi (2 at 3.69, 2 at 3.76 and 2 at 3.78 Å)", "Ba2": "1 O at 2.50 Å and 6 Bi (2 at 3.68, 2 at 3.74 and 2 at 3.76 Å)", "Ba3": "2 O at 2.65 Å (150° apart) and 4 Bi (1 at 3.49, 2 at 3.61 and 1 at 3.83 Å)", "Bi1": "1 Bi at 3.04 Å and 8 Ba at 3.61 to 3.78 Å", "Bi2": "1 Bi at 3.02 Å and 8 Ba at 3.49 to 3.83 Å", "O": "4 Ba (2 at 2.50 and 2 at 2.65 Å)"}, "shortest_distances_of_other_pairs_Å": {"Ba–Ba": 3.9}, "lowest_mixture_of_other_formulas": [{"formula": "Ba2BiO", "space_group": "I4/m", "share_of_atoms": 0.667, "formation_energy_eV_per_atom": -2.017, "structure_is_from": "our own calculations"}, {"formula": "Ba11Bi10", "space_group": "Immm", "share_of_atoms": 0.269, "formation_energy_eV_per_atom": -1.142, "structure_is_by_analogy": true}, {"formula": "Ba2Bi3", "space_group": "Immm", "share_of_atoms": 0.064, "formation_energy_eV_per_atom": -0.952, "structure_is_from": "the Materials Project"}], "energy_above_that_mixture_meV_per_atom": 28}, "structure": {"cell": {"a": 12.649, "b": 12.973, "c": 5.121}, "sites": [["Ba", "4g", 0.0325, 0.1702, 0], ["Ba", "4g", 0.1795, 0.5179, 0], ["Ba", "4h", 0.2445, 0.7357, 0.5], ["Bi", "4h", 0.0136, 0.3837, 0.5], ["Bi", "4h", 0.1162, 0.974, 0.5], ["O", "4g", 0.2291, 0.1892, 0]], "relaxed_in": "r²SCAN+rVV10", "before_relaxation": {"source": "a guess, made by putting other elements into another crystal's structure, and relaxing or resizing it with learned potentials", "space_group": "Pbam", "cell": {"a": 12.781, "b": 13.221, "c": 5.094}, "sites": [["Ba", "4g", 0.0357, 0.1703, 0], ["Ba", "4g", 0.1802, 0.5231, 0], ["Ba", "4h", 0.2426, 0.7419, 0.5], ["Bi", "4h", 0.0109, 0.385, 0.5], ["Bi", "4h", 0.1154, 0.9769, 0.5], ["O", "4g", 0.2296, 0.1916, 0]]}}, "notes_on_the_results": {"notes": ["With a gap as narrow as this crystal's, r²SCAN+rVV10 can put the wrong valley lowest, as it does in Ge.", "The relaxed crystal is itself among the listed phases, one built by analogy with a form of Ba₃Sb₂O.", "No moments survive from a start with parallel spins.", "The band gap is indirect, from Γ to a point near k = (0.28, 0.44, 0). At their nearest, the two edges' k-points lie 0.25 Å⁻¹ apart. The least direct gap lies at a point near k = (0.17, 0.44, 0). Here k is in the reciprocal axes of the conventional cell."], "on_the_method": {"known_error": "On compounds with a large volume per atom in our tests, it missed measured formation enthalpies by 0.06 eV per atom and volumes by 1.7% on average. Its competing phases and elements may have used any of our builds. Put on one zero, their energies agreed within 0.13 meV per atom in nine of ten, but about one magnetic run in fifty ended in another state."}}, "run_times": {"relaxation_and_ground_state": ["The learned potential PET-MAD, first guess at the structure, which DFT may not use (24 atoms): 10 s on 4 vCPUs (AMD EPYC).", "r²SCAN+rVV10 single point (24 atoms, 12 k-points, spin-polarised): 15 s on 16 vCPUs (AMD EPYC).", "r²SCAN+rVV10 single point (24 atoms, 16 k-points): 28 s on 4 vCPUs (AMD EPYC).", "r²SCAN+rVV10 relaxation, 2 runs (24 atoms): 20 s (60 k-points, 2 steps) and 32 s (24 k-points, 8 steps) on 16 vCPUs (AMD EPYC).", "r²SCAN+rVV10 single point with band energies, 5 runs (24 atoms, 36 k-points): from 14 s (bands at 10 k-points) to 39 s (bands at 62 k-points) on 16 vCPUs (AMD EPYC), summing to 2.1 min.", "r²SCAN+rVV10+SOC single point with band energies (24 atoms, 16 k-points, bands at 15 k-points): 33 s on 16 vCPUs (AMD EPYC).", "Together these used 64 vCPU-minutes."]}}